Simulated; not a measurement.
{"formula": "CaRh2In", "space_group": "Fm-3m", "property": "orbital make-up of the electronic states", "method": {"name": "r²SCAN, with Löwdin's projections of the states", "program": "our DFT code", "known_error": "In our tests on 61 crystals, our DFT code and VASP agreed within 0.05 eV on a centre and 1 point on a share nine times in ten, but another choice of orbitals often changes a share by 10 to 60% of itself, and typically moves a centre by 0.1 eV, or by 0.3 for an early metal's d and 0.7 for a metal's p."}, "notes": ["Our DFT code projects the states on free atoms' orbitals, made orthogonal by Löwdin's method, and our own script averages over energy, so counts and shares are approximate.", "A shell's centre is the mean energy of the middle 80% of its filled states, over all its element's atoms, and its marks are the means around their 10% and 90% points. Its count includes its share of the bonds, so a formally empty shell has one too.", "Energies are from the Fermi level, and states are counted down to −12 eV, or −17 for In 5s and In 5p. A shell may have gaps between its marks, so its centre is a mean and needn't be a level. Weight in a distant band can pull a mark far out, and the centre too.", "Densities of states are of both spins, and are converged to about 5%, except beside narrow peaks and in dips. Those at the Fermi level are averaged over about 0.1 eV, so beside a steep edge they take in its tail.", "The rest of the states lies in shells that aren't named, such as most elements' outer s, or in no orbital, as between the atoms. Most metals' empty p shells aren't projected on, so their neighbours' counts and shares take in part of that weight.", "The empty d shell of Ca is projected on for the shares, and not for the counts.", "The d shell of Ca is wide enough to take in part of the neighbours' states, so its weight at the Fermi level can be too high.", "These states are calculated without spin–orbit coupling, which would split In 5p."], "structure": {"cell": {"a": 6.558}, "sites": [["Ca", "4a", 0, 0, 0], ["Rh", "8c", 0.25, 0.25, 0.25], ["In", "4b", 0.5, 0.5, 0.5]], "relaxed_in": "r²SCAN", "starting_structure": "a calculated one from the Alexandria database"}, "values": {"filled_shells": {"Rh 4d": {"electrons_per_atom": 8.7, "centre_eV": -1.71, "lower_mark_eV": -3.1, "upper_mark_eV": -0.7}, "In 5s": {"electrons_per_atom": 1.2, "centre_eV": -5.92, "lower_mark_eV": -6.9, "upper_mark_eV": -2.0}, "In 5p": {"electrons_per_atom": 2.1, "centre_eV": -2.74, "lower_mark_eV": -3.8, "upper_mark_eV": -0.8}}, "states_at_the_fermi_level_per_eV_per_atom": 0.47, "mean_states_per_eV_per_atom_in_ranges_from_the_fermi_level": {"−1.5 to 0 eV": 1.56, "−0.3 to 0 eV": 0.57, "0 to 0.3 eV": 0.36, "0 to 1.5 eV": 0.38}, "shares_at_the_fermi_level_percent": {"Rh 4d": 63, "In 5p": 14, "Ca 3d": 9, "In 5s": 5, "the rest": 8}, "states_at_the_fermi_level_per_eV_per_atom_of_its_element": {"Ca 3d": 0.17, "Rh 4d": 0.59, "In 5s": 0.099, "In 5p": 0.26}}, "ground_state": {"method": "r²SCAN", "program": "our DFT code", "energy_above_hull_meV_per_atom": 59, "magnetic_order": "none"}, "notes_on_the_results": {"notes": ["Within 1.5 eV of the Fermi level the density of states, per eV and atom and averaged over about 0.1 eV, is highest (3.31) at −1.30 eV. It stays above half of that from −1.48 to −0.83 eV. Within 1.5 eV of the Fermi level it is lowest (0.14) at +0.75 eV."]}, "run_times": {"this_property": ["Our DFT code, r²SCAN single point with density of states, 2 runs (4 atoms, 9×9×9 k-mesh, 17×17×17 k-mesh for the density of states): 10 to 11 s each on 4 vCPUs (AMD EPYC).", "Of these, the runs added for the analysis of the shells (methods run: r²SCAN) used 40 vCPU-seconds.", "Of these, the runs added for the analysis of the Fermi level (methods run: r²SCAN) used 44 vCPU-seconds.", "A calculation may also rest on runs that weren't added for it."]}}